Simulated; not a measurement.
{"formula": "La5Mg3", "space_group": "P4/mmm", "property": "Bader charges", "method": {"name": "r²SCAN, with Bader's analysis of the density", "program": "our DFT code", "known_error": "In our tests on over 100 crystals, our DFT code's and VASP's mean charges of an element differed by 0.01 e in the median, and by about 0.3 e at most, in perchlorates, where our DFT code's match a calculation with all the electrons."}, "notes": ["Sites are numbered by element in the order of the structure's list, and are given only where an element's atoms differ by 0.05 e or more.", "A Bader charge is not an oxidation state: in a salt it's usually smaller, and in an alloy it also counts how the atoms share the space.", "Our own script averages the atoms' charges, and gives any maximum of the density on a bond between two like atoms of a non-metal or metalloid to those atoms.", "Electrons between the atoms, as in an electride, count as an atom's unless the density has a maximum there.", "The remaining notes are on the crystal's structure and ground state.", "r²SCAN can give a metal moments that are too large, or that the real one lacks, and can choose the wrong order."], "caution": "The crystal's structure or ground state is in some doubt; see the notes after the results.", "structure": {"cell": {"a": 3.983, "c": 16.831}, "sites": [["La", "1a", 0, 0, 0], ["La", "2g", 0, 0, 0.2353], ["La", "2h", 0.5, 0.5, 0.3834], ["Mg", "1b", 0, 0, 0.5], ["Mg", "2h", 0.5, 0.5, 0.118]], "relaxed_in": "r²SCAN", "starting_structure": "a calculated one from the Alexandria database"}, "values": {"mean_charges_e": {"La": 0.4, "Mg": -0.67}, "charges_of_unlike_sites_e": {"La1": 0.66, "La2": 0.36, "La3": 0.32}, "mean_basin_volumes_Å3": {"La": 35.1, "Mg": 30.5}}, "ground_state": {"method": "r²SCAN", "program": "our DFT code", "energy_above_hull_meV_per_atom": 9, "magnetic_order": "ferromagnetic", "kind_of_order_is_decided_in_this_method": false}, "notes_on_the_results": {"notes": ["The remaining notes are on the crystal's structure and ground state.", "The magnetic order is undecided, since the lowest states are too close to rank with confidence."]}, "run_times": {"this_property": ["Our DFT code, r²SCAN single point with Bader charges (8 atoms, 324 k-points, spin-polarised): 77 s on 4 vCPUs (AMD EPYC)."]}}